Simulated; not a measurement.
{"formula": "V4AlC3", "space_group": "P6_3/mmc", "property": "electric field gradients and quadrupole couplings", "method": {"name": "r²SCAN", "program": "dft", "known_error": "In our tests on 74 crystals, 83 quadrupole couplings of various elements lay typically 10% from the measured ones, and within 25% four times in five, though small ones can be far off."}, "notes": ["The gradients are for atoms at rest. Vzz is the tensor's principal value of largest size. A coupling is the size of eQVzz/h, for the isotope's tabulated quadrupole moment Q (Stone, IAEA, INDC(NDS)-0833, 2021). A site's number counts its element's sites in the structure's order."], "values": {"sites": {"V1": {"Vzz_1e21_V_per_m2": 1.9, "asymmetry": 0.0, "isotope": "51V", "quadrupole_coupling_size_MHz": 2.39, "highest_NQR_line_MHz": 0.513}, "V2": {"Vzz_1e21_V_per_m2": -0.93, "asymmetry": 0.0, "isotope": "51V", "quadrupole_coupling_size_MHz": 1.17, "highest_NQR_line_MHz": 0.251}, "Al": {"Vzz_1e21_V_per_m2": -3.52, "asymmetry": 0.0, "Vzz_axis": "along c", "isotope": "27Al", "quadrupole_coupling_size_MHz": 12.5, "highest_NQR_line_MHz": 3.74}, "C1": {"Vzz_1e21_V_per_m2": -0.37, "asymmetry": 0.0}, "C2": {"Vzz_1e21_V_per_m2": 0.16, "asymmetry": 0.0}}}, "structure": {"cell": {"a": 2.907, "c": 22.715}, "sites": [["V", "4e", 0, 0, 0.1545], ["V", "4f", "1/3", "2/3", 0.0543], ["Al", "2c", "1/3", "2/3", 0.25], ["C", "2a", 0, 0, 0], ["C", "4f", "1/3", "2/3", 0.6078]], "relaxed_in": "r²SCAN", "starting_structure": "a calculated one from the Materials Project"}, "ground_state": {"method": "r²SCAN", "program": "dft", "energy_above_hull_meV_per_atom": 13, "magnetic_order": "none"}, "notes_on_the_results": {"notes": ["By Löwdin's projections, Al's p orbital along the axis of Vzz holds 0.99 electrons, and the two across it 0.70 each on average. These counts move charge from anions to cations, so they compare only between sites with like neighbours, and to about 0.03 electron. In our tests such counts followed large changes of a gradient, but not always those of about 10%.", "At V1, V2, C1 and C2, a coarser mesh of k-points may change the gradient by up to a quarter, or by 0.04 × 10²¹ V/m² where it is small."]}, "run_times": {"this_property": ["r²SCAN single point with electric field gradients (16 atoms, 1,452 k-points): 8 s on 16 vCPUs (AMD EPYC).", "r²SCAN single point with electric field gradients (16 atoms, 867 k-points): 21 s on 4 vCPUs (AMD EPYC).", "r²SCAN single point (16 atoms, 867 k-points): 30 s on 4 vCPUs (AMD EPYC).", "Together these used 5.5 vCPU-minutes."]}}